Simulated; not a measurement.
{"formula": "LaCoNiAs2", "space_group": "I-4m2", "property": "magnetocrystalline anisotropy and orbital moments", "method": {"name": "r²SCAN with spin–orbit coupling, in the projected form, by second variation, summed by tetrahedra", "program": "dft", "known_error": "On 20 ferromagnetic metals in our tests, given their measured structures and orders, it had the measured easy direction for 16 and the anisotropy constant within a factor of two for 10, but another order can reverse its sign. r²SCAN has no unique form for spins that can tilt. On 60 random magnets with small cells, in the DFT code but with smearing, older PAW data and coarser k-meshes, the spin–orbit part in its multicollinear form, which we trust less, differed from the projected form's by a median of 21%, and had the other sign for 6. In the projected form, second variation came within 10% of self-consistent runs for 56 of the 58 of those that had both."}, "notes": ["The anisotropy is for 0 K, and includes the dipolar energy. We haven't tested the orbital moments against measurements.", "The remaining notes are on the crystal's structure and ground state.", "r²SCAN can give a metal moments that are too large, or that the real one lacks, and can choose the wrong order."], "values": {"anisotropy_constant_MJ_per_m3": -0.16, "anisotropy_energy_meV_per_magnetic_atom": -0.087, "easy_plane_at_right_angles_to": "c", "direction_is_clear_of_the_k_point_error": true, "orbital_moments_μB": {"spins along c": {"Co": 0.067, "Ni": 0.028}, "spins along a": {"Co": 0.07, "Ni": 0.016}}}, "structure": {"cell": {"a": 4.005, "c": 11.006}, "sites": [["La", "2a", 0, 0, 0], ["Co", "2c", 0, 0.5, 0.25], ["Ni", "2d", 0, 0.5, 0.75], ["As", "4e", 0, 0, 0.3618]], "relaxed_in": "r²SCAN", "starting_structure": "a calculated one from the Alexandria database"}, "ground_state": {"method": "r²SCAN", "program": "dft", "energy_above_hull_meV_per_atom": null, "magnetic_order": "antiferromagnetic"}, "notes_on_the_results": {"notes": ["In the calculated order, spins are parallel out to 5.66 Å, and opposed in all of the Co–Co pairs at 6.19 Å and in none at 8.01 Å. The real crystal's pattern can be another.", "Spin–orbit coupling is added to the collinear state by second variation. In r²SCAN the spin moments within atomic spheres are Co ±1.42, Ni ±0.37, As ±0.03 μB. The magnetic atoms are taken to be those of Co.", "The spins lie in the plane at right angles to c. Along c they cost 0.087 meV per magnetic atom more, so K = −0.157 MJ/m³, to within about 0.014 from the k-points and how they are summed.", "In meV per magnetic atom, the energy along a less that along c is made of −0.068 from spin–orbit coupling in second variation with smearing, +0.003 from removing the smearing and −0.022 from the dipolar fields between the atoms (without a sample's shape). Half the change in each element's spin–orbit energy is La −0.039, Co +0.015, Ni −0.035, As −0.012. That splits what two elements cause together equally between them, and would add up to the first part if second order were exact.", "Orbital moments are means over a site's atoms, projected on orthogonalised (Löwdin) atomic orbitals, in second variation, and positive where parallel to the atom's spin.", "The dipolar part is summed over the spin density of the run without spin–orbit coupling. It leaves out each atom's field on itself, taking an atom to be all the points that lie nearest to it.", "In its projected form, r²SCAN sees the spin density only along the direction that is being tested, so a tilt of the spins away from that direction has no exchange field.", "The finest k-mesh has 2,592 points. The directions' energies are summed on it by tetrahedra, which have no smearing but converge more slowly with the k-mesh. The density, the spin and orbital moments and the elements' shares have a Gaussian smearing of 0.1 eV. The PAW data and the cutoff, of 561 eV, are the defaults of the DFT code.", "The remaining notes are on the crystal's structure and ground state.", "The energy above the hull isn't given."]}, "run_times": {"this_property": ["r²SCAN single point (10 atoms, 324 k-points, spin-polarised): 25 s on 4 vCPUs (Intel Xeon).", "NumPy and SciPy, dipolar sum over the spin density: 6 s on 4 vCPUs (Intel Xeon).", "r²SCAN single point with force-theorem magnetic anisotropy, continued from the converged state (10 atoms, 324 k-points, 2,592-point k-mesh for the non-self-consistent bands, spin-polarised): 7.0 min on 4 vCPUs (Intel Xeon).", "Together these used 30 vCPU-minutes."]}}